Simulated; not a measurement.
{"formula": "BaLa2PtO5", "space_group": "P4/mbm", "property": "point defect", "of": {"defect": "Ba vacancy"}, "method": {"name": "HSE06 supercell at one k-point, with the atoms held where r²SCAN left them after a search in PBEsol, and corrected for its size", "program": "VASP 6.6.1, with our DFT code for the band gap and the permittivities, and pydefect 0.10.1 for the correction", "known_error": "This sort of defect wasn't checked systematically, but donors' levels deeper than 0.1 eV were 0.3 eV from measured ones on average, and anion vacancies' 0.5 eV; it binds localised holes less deeply than our study in r²SCAN, by up to 2 eV in the widest gaps."}, "notes": ["Charges from +2 to −2 were calculated, in a supercell of 72 atoms whose images lie 11.4 Å apart. There, at one mean-value k-point, away from Γ, VASP relaxed 21 defect structures with PBEsol, and then, with r²SCAN, the best at each charge that the defect held. A relaxation stops, often at its first step in the second functional, once it is predicted to gain under 4 meV more in the first or 8 meV in the second, and that gain is counted. One that runs out of steps may have up to 50 meV left. The size correction (after Kumagai and Oba) uses a static permittivity of 27 to 31 by axis.", "In such a compound of Pt, HSE06's gap may be too wide as well as too narrow, and the levels' depths err with it.", "The remaining notes are on the crystal's structure and ground state.", "In our tests on compounds of Rh, Ir, Pd, Pt or Au with oxygen or a halogen, the gap in r²SCAN was typically 30 to 50% narrower than HSE06's, which may itself be too wide.", "With spin–orbit coupling a gap in r²SCAN is usually too narrow, so it needn't be nearer the real one than the gap without."], "caution": "Some of these results are doubtful; see the notes after them.", "structure": {"cell": {"a": 6.908, "c": 5.945}, "sites": [["Ba", "2a", 0, 0, 0], ["La", "4h", 0.1753, 0.6753, 0.5], ["Pt", "2d", 0, 0.5, 0], ["O", "2b", 0, 0, 0.5], ["O", "8k", 0.3586, 0.8586, 0.2464]], "relaxed_in": "r²SCAN", "starting_structure": "a measured one from the Crystallography Open Database"}, "values": {"host_band_gap_eV": 3.67, "stable_charges": [0, -1, -2], "further_charges_may_be_stable": true, "transition_levels": [{"charges": "0/-1", "above_valence_band_eV": null, "below_conduction_band_eV": null}, {"charges": "-1/-2", "above_valence_band_eV": 0.49, "below_conduction_band_eV": 3.18}]}, "ground_state": {"method": "r²SCAN", "program": "our DFT code", "energy_above_hull_meV_per_atom": 0, "magnetic_order": "none"}, "notes_on_the_results": {"notes": ["VASP then ran HSE06 on two of the defect's structures and on the perfect cell, with the atoms held. Those are the states that were stable in r²SCAN or might become so, and the hybrid hasn't tested any other charge. The valence-band top is the perfect cell's highest level, moved by r²SCAN's step from its k-point to the true top, and the gap of 3.7 eV is HSE06's by our DFT code. These values leave out spin–orbit coupling, which narrows the ground state's gap by 0.14 eV.", "As the Fermi level rises through the gap, the defect's charge goes from 0 to −1, then −2. (0/−1) isn't settled: at a charge of 0, a further hole may well be held like the one before it, but this method can't show by how much. (−1/−2) lies 0.49 eV above the valence-band top and 3.18 eV below the conduction-band bottom. It isn't known whether the defect can turn positive.", "Counting from the valence-band top, the study from r²SCAN's energies, in the same gap, has (0/−1) not settled; (−1/−2) at 0.67 eV. That study's energy at a charge of −1 isn't plain r²SCAN's, whose self-interaction tends to spread a carrier. The trapped hole's energy is taken from its orbital, as calculated in the same structure without that carrier.", "At a charge of −2, its 10 nearest O (at first 2.97 to 3.04 Å away) move about 0.15 Å outwards, and its 4 nearest Pt (at first 3.45 Å away) move about 0.05 Å outwards. At a charge of −1, with one unpaired electron and 62% of the atoms' spin on one Pt, its 10 nearest O (at first 2.97 to 3.04 Å away) move about 0.15 Å outwards, and its 4 nearest Pt (at first 3.45 Å away) move by under 0.05 Å on average.", "With self-interaction taken out, the study in r²SCAN traps a hole 0.67 eV from the valence-band top, at a charge of −1. Methods can differ by half an eV or more on such a carrier, even on one structure.", "At a charge of +2 and +1 at least one starting structure didn't settle, or rearranged the whole cell, and is left out. At a charge of 0 or above, the vacancy's holes can bond the anions around it in many ways. So further starting structures brought those anions together, or moved one towards the empty site. The most promising new structures, if any, were also relaxed in r²SCAN, and count where it finds them clearly lower. A still lower one isn't ruled out. Much of the conduction-band bottom lies on La, whose 4f levels r²SCAN misplaces, so the defect's levels are less sure than usual."]}, "run_times": {"this_property": ["Our DFT code, r²SCAN single point (18 atoms, 36 k-points): 10 s on 4 vCPUs (AMD EPYC).", "Our DFT code, HSE06 single point with band energies (18 atoms, 36 k-points, bands at 4 k-points): 2.1 min on 16 vCPUs (AMD EPYC).", "Our DFT code, r²SCAN single point with band energies (18 atoms, 5×5×5 k-mesh, bands at 4 k-points): 15 s on 4 vCPUs (AMD EPYC).", "Our DFT code, r²SCAN DFPT Γ-point phonons, permittivity and Born charges with their ground state (18 atoms, 36 k-points, further k-points of its own for the field's response): 43 s on 16 vCPUs (AMD EPYC).", "pydefect, finite-size charge corrections, 27 runs: 2 to 4 s each on 4 vCPUs (AMD EPYC), summing to 67 s.", "Its runs, timed or not, include those on the perfect crystal, and the semilocal search for the defect's structures."]}}